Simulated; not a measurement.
{"formula": "Cd4SeS3", "space_group": "R3m", "property": "point defect", "of": {"defect": "Cd vacancy", "site": ["Cd", "3a", 0, 0, 0]}, "method": {"name": "r²SCAN+rVV10 supercell at one k-point, searched from several starting structures in PBEsol, corrected for its size, and set against HSE06's band edges", "program": "VASP 6.6.1, with our DFT code for the band edges and the permittivity, and pydefect 0.10.1 for the correction", "known_error": "This sort of defect wasn't checked systematically, but donors' levels deeper than 0.1 eV were 0.4 eV from measured ones on average, and anion vacancies' 0.6 eV, and localised holes were up to 0.8 eV too deep; formation energies were 0.5 eV off for Schottky and Frenkel pairs, nearly all in halides, and a like calculation of neutral oxygen vacancies was 0.8 eV off."}, "notes": ["Charges from +4 to −2 were calculated, in a supercell of 56 atoms whose images lie 11.1 Å apart. There, at one mean-value k-point, away from Γ, VASP relaxed 38 defect structures with PBEsol, and then, with r²SCAN+rVV10, the best at each charge that the defect held. A relaxation stops, often at its first step in the second functional, once it is predicted to gain under 4 meV more in the first or 8 meV in the second, and that gain is counted. One that runs out of steps may have up to 50 meV left. The size correction (after Kumagai and Oba) uses a static permittivity of 9.2. Of three sites it is on the one that is lowest at a charge of −2, by 0.30 and 0.33 eV in PBEsol. Its other charges were started only there, and on another site its levels may differ. Of the four sites that Cd has, only three were calculated.", "At a charge of 0 or above, the vacancy's holes can bond the anions around it in many ways. So further starting structures brought those anions together, or moved one towards the empty site. The most promising new structures, if any, were also relaxed in r²SCAN+rVV10, and count where it finds them clearly lower. A still lower one isn't ruled out.", "The remaining notes are on the crystal's structure and ground state.", "The gap in r²SCAN+rVV10 is typically 20 to 30% too narrow, by our tests."], "caution": "Some of these results are doubtful; see the notes after them.", "values": {"host_band_gap_eV": 1.71, "stable_charges": [2, -1, -2], "further_charges_may_be_stable": true, "transition_levels": [{"charges": "+2/-1", "above_valence_band_eV": null, "below_conduction_band_eV": null}, {"charges": "-1/-2", "above_valence_band_eV": 1.22, "below_conduction_band_eV": 0.5}], "formation_energy_with_fermi_level_at_valence_band_top_eV": {"+2": 1.61, "0": 2.1, "-1": 2.3, "-2": 3.52}, "formation_energy_with_fermi_level_in_mid_gap_eV": 1.45, "growth_for_these_energies": {"favours_the_defect": "most", "chemical_potentials_from_elements_at_0_K_eV": {"Cd": -1.45}, "in_equilibrium_with": ["the phases into which the crystal would decompose, in its place", "elemental Se", "solid CdSe from the Materials Project"]}, "opposite_growth": {"chemical_potentials_from_elements_at_0_K_eV": {"Cd": 0.0}, "in_equilibrium_with": ["the phases into which the crystal would decompose, in its place", "elemental Cd"], "adds_to_formation_energy_eV": 1.45}, "unpaired_electrons": {"+2": 0, "-1": 1, "-2": 0}, "capture_of_a_carrier": {"charge_before": -1, "captures": "electron", "zero_phonon_line_eV": 0.5, "relaxation_energy_eV": 0.36, "mean_phonon_energy_meV": 16, "huang_rhys_factor": 23.1, "classical_barrier_to_nonradiative_capture_eV": 0.01, "emission_peak_if_radiative_eV": null, "emission_width_at_300_K_eV": null}}, "structure": {"cell": {"a": 4.179, "c": 40.993}, "sites": [["Cd", "3a", 0, 0, 0], ["Cd", "3a", 0, 0, 0.2447], ["Cd", "3a", 0, 0, 0.4964], ["Cd", "3a", 0, 0, 0.7481], ["Se", "3a", 0, 0, 0.3091], ["S", "3a", 0, 0, 0.0617], ["S", "3a", 0, 0, 0.5582], ["S", "3a", 0, 0, 0.8099]], "relaxed_in": "r²SCAN+rVV10", "starting_structure": "a calculated one from the Alexandria database"}, "ground_state": {"method": "r²SCAN+rVV10", "program": "our DFT code", "energy_above_hull_meV_per_atom": 7, "magnetic_order": "none"}, "notes_on_the_results": {"notes": ["Aligned by the mean electrostatic potential, HSE06's valence-band top lies 0.31 eV below r²SCAN+rVV10's, and its conduction-band bottom 0.26 eV above r²SCAN+rVV10's, whose gap is 1.15 eV with the supercell's settings. Unless it is said below, a deep level stays put while those edges move, so its depth changes by that edge's shift.", "The level (+2/−1) isn't settled, since if the localised hole comes out too deep, it comes out too near the valence band. The crossing (+2/−2) doesn't depend on that, and lies 0.48 eV above the valence-band top. At the level (−1/−2) the hole is localised on a single Se (one with 3 Cd neighbours), though it is at the point of spreading. Its energy is taken from the orbital that it empties, in the distorted cell with that orbital filled, since r²SCAN would spread it out, and moves with the valence-band top from r²SCAN to HSE06.", "At a charge of −2, its nearest S (at first 2.53 Å away) moves about 0.15 Å inwards, and its 3 nearest Se (at first 2.61 Å away) move about 0.35 Å inwards. At a charge of +2, one Se atom nearby moves 3.2 Å, into the empty site, and then has 2 Se at 2.54 Å and 1 S at 2.53 Å. At a charge of −1 the defect has the localised hole. 54% of its orbital is on one Se, with 23% in all on three more Se nearby. The first Se's 3 bonds to Cd, of 2.58 Å, lengthen by 0.07 Å. The Se moves 0.34 Å relative to those neighbours.", "At a charge of 0 it or the atoms near it can rearrange, but the best such structure that was found misses being stable by 0.02 eV where it comes nearest: one Se atom nearby moves 1.0 Å towards the site, and then has 1 Se at 2.42 Å and 2 Cd at 2.67 to 2.72 Å, while one other Se atom moves 0.8 Å towards the site.", "These energies put the crystal 7 meV per atom above its competing phases of other formulas, which is within the functional's error, so it is taken as level with them, which narrows the chemical potentials' range or fixes them.", "At a charge of −1 the defect can capture an electron from the conduction-band bottom, which frees 0.50 eV. The atoms then move, by 5.6 amu^½ Å in mass-weighted distance, and give 0.36 eV to phonons, so the emission peaks at 0.14 eV. Of that relaxation, 0.10 eV is the correction for the cell's size, mostly for the ions' polarisation beyond it. The motion and its forces are only those within the cell. By the forces that set off that motion, the phonons' mean energy is 16 meV, and so the Huang–Rhys factor is 23. That makes the band 0.18 eV wide at half its height in the cold, and 0.33 eV at 300 K. The two states' parabolas cross 0.01 eV up, which is the classical barrier to capture without light. Any error in HSE06's gap passes into these energies. Stiff modes rule the phonons' mean energy, so the Huang–Rhys factor is a lower bound. By these energies so much of what the capture frees goes to phonons that it would hardly give light, so its peak and width are only for information. In our tests in GaN, this method's emission peaks were 0.15 to 0.9 eV too low.", "These numbers aren't settled, and are only for information. Counted from the valence-band top, the runs put the level (+2/−1) at 0.23 eV.", "At a charge of +2 it has in effect become Se on Cd's site beside a vacancy of Se. No barrier to that change was calculated, so a plain vacancy may persist, with other levels. Only the nearest neighbours are listed, so longer bonds may be left out.", "The remaining notes are on the crystal's structure and ground state.", "Another structure of this formula, one from Alexandria in space group Pmn2_1, lies 5 meV per atom below the crystal."]}, "run_times": {"this_property": ["Our DFT code, r²SCAN single point, 2 runs (8 atoms): 6 s (64 k-points) and 13 s (196 k-points) on 4 vCPUs (AMD EPYC).", "Our DFT code, r²SCAN single point with band energies, 3 runs (8 atoms): from 8 s (64 k-points, bands at 7 k-points) to 15 s (64 k-points, bands at 41 k-points) on 4 vCPUs (AMD EPYC), summing to 33 s.", "Our DFT code, HSE06 single point (8 atoms, 100 k-points): 40 s on 16 vCPUs (AMD EPYC).", "Our DFT code, r²SCAN DFPT Γ-point phonons, permittivity and Born charges with their ground state (8 atoms, 128 k-points, 432-point k-mesh for the density and further k-points of its own for the field's response): 83 s on 16 vCPUs (AMD EPYC).", "pydefect, finite-size charge corrections, 41 runs: 1 to 3 s each on 4 vCPUs, summing to 93 s.", "Its runs, timed or not, include those on the perfect crystal, and any on an element, but not those behind its hull of competing phases."]}}